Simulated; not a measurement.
{"formula": "TlFePuO6", "space_group": "C2/c", "property": "Bader charges", "method": {"name": "r²SCAN+U (U = 2.5 eV on Fe and 1 eV on Pu), with Bader's analysis of the density", "program": "our DFT code", "known_error": "In our tests on over 100 crystals, our DFT code's and VASP's mean charges of an element differed by 0.01 e in the median, and by about 0.3 e at most, in perchlorates, where our DFT code's match a calculation with all the electrons."}, "notes": ["Sites are numbered by element in the order of the structure's list, and are given only where an element's atoms differ by 0.05 e or more.", "A Bader charge is not an oxidation state: in a salt it's usually smaller, and in an alloy it also counts how the atoms share the space.", "Our own script averages the atoms' charges, and gives any maximum of the density on a bond between two like atoms of a non-metal or metalloid to those atoms.", "The values leave out spin–orbit coupling.", "The remaining notes are on the crystal's structure and ground state.", "An order of f orbitals can distort a crystal far more here than it really does.", "In our tests on oxides, the gap in r²SCAN with a U missed measured ones by 0.5 eV on average, and was about as often too wide as too narrow.", "With spin–orbit coupling a gap in r²SCAN+U is usually too narrow, so it needn't be nearer the real one than the gap without.", "r²SCAN+U can choose the wrong magnetic order, or give one to a crystal that really has none."], "caution": "The crystal's structure or ground state is in some doubt; see the notes after the results.", "values": {"mean_charges_e": {"Tl": 1.7, "Fe": 1.92, "Pu": 2.68, "O": -1.05}, "charges_of_unlike_sites_e": {"O1": -1.02, "O2": -1.09, "O3": -1.04}, "mean_basin_volumes_Å3": {"Tl": 16.6, "Fe": 7.7, "Pu": 14.0, "O": 13.6}}, "structure": {"cell": {"a": 5.579, "b": 9.018, "c": 9.53, "beta": 91.14}, "sites": [["Tl", "4a", 0, 0, 0], ["Fe", "4e", 0, 0.3086, 0.25], ["Pu", "4e", 0, 0.6494, 0.25], ["O", "8f", 0.1395, 0.4853, 0.1393], ["O", "8f", 0.1553, 0.1628, 0.128], ["O", "8f", 0.1803, 0.1981, 0.6427]], "relaxed_in": "r²SCAN+U (U = 2.5 eV on Fe and 1 eV on Pu)", "starting_structure": "a calculated one from the Alexandria database"}, "ground_state": {"method": "r²SCAN+U", "program": "our DFT code", "energy_above_hull_meV_per_atom": 156, "magnetic_order": "antiferromagnetic"}, "notes_on_the_results": {"notes": ["The remaining notes are on the crystal's structure and ground state.", "The crystal's relaxation began in space group P-31c with 18 atoms in the primitive cell, and didn't keep that symmetry.", "The ground state's moments on plutonium are the spins alone, without the orbital moments that spin–orbit coupling brings. The real moments on plutonium, and their order, may be quite different, or they may vanish.", "The ground state's band edges weren't searched for again with spin–orbit coupling, so its gap with that may be too wide."]}, "run_times": {"this_property": ["Our DFT code, r²SCAN+U single point with Bader charges (36 atoms, 90 k-points, spin-polarised): 2.8 min on 16 vCPUs (Intel Xeon)."]}}